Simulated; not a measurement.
{"formula": "Ti6Ir5Cu", "space_group": "Cmmm", "property": "orbital make-up of the electronic states", "method": {"name": "r²SCAN, with Löwdin's projections of the states", "program": "our DFT code", "known_error": "In our tests on 61 crystals, our DFT code and VASP agreed within 0.05 eV on a centre and 1 point on a share nine times in ten, but another choice of orbitals often changes a share by 10 to 60% of itself, and typically moves a centre by 0.1 eV, or by 0.3 for an early metal's d and 0.7 for a metal's p."}, "notes": ["Our DFT code projects the states on free atoms' orbitals, made orthogonal by Löwdin's method, and our own script averages over energy, so counts and shares are approximate.", "A shell's centre is the mean energy of the middle 80% of its filled states, over all its element's atoms, and its marks are the means around their 10% and 90% points. Its count includes its share of the bonds, so a formally empty shell has one too.", "Energies are from the Fermi level, and states are counted down to −12 eV, or −17 for Ti 3d. A shell may have gaps between its marks, so its centre is a mean and needn't be a level. Weight in a distant band can pull a mark far out, and the centre too.", "Densities of states are of both spins, and are converged to about 5%, except beside narrow peaks and in dips. Those at the Fermi level are averaged over about 0.1 eV, so beside a steep edge they take in its tail.", "The rest of the states lies in shells that aren't named, such as most elements' outer s, or in no orbital, as between the atoms. Most metals' empty p shells aren't projected on, so their neighbours' counts and shares take in part of that weight.", "These states are calculated without spin–orbit coupling, which would split Ir 5d."], "values": {"filled_shells": {"Ti 3d": {"electrons_per_atom": 2.9, "centre_eV": -2.75, "lower_mark_eV": -5.3, "upper_mark_eV": -0.3}, "Ir 5d": {"electrons_per_atom": 8.0, "centre_eV": -3.76, "lower_mark_eV": -5.4, "upper_mark_eV": -2.0}, "Cu 3d": {"electrons_per_atom": 9.7, "centre_eV": -3.5, "lower_mark_eV": -4.5, "upper_mark_eV": -2.3}}, "states_at_the_fermi_level_per_eV_per_atom": 0.78, "mean_states_per_eV_per_atom_in_ranges_from_the_fermi_level": {"−1.5 to 0 eV": 0.54, "−0.3 to 0 eV": 0.72, "0 to 0.3 eV": 0.8, "0 to 1.5 eV": 1.3}, "shares_at_the_fermi_level_percent": {"Ti 3d": 70, "Ir 5d": 17, "Cu 3d": 1, "the rest": 12}, "states_at_the_fermi_level_per_eV_per_atom_of_its_element": {"Ti 3d": 1.09, "Ir 5d": 0.32, "Cu 3d": 0.12}}, "structure": {"cell": {"a": 4.165, "b": 12.491, "c": 6.8}, "sites": [["Ti", "4k", 0, 0, 0.2536], ["Ti", "8n", 0, 0.3341, 0.2502], ["Ir", "2b", 0.5, 0, 0], ["Ir", "4i", 0, 0.168, 0], ["Ir", "4j", 0, 0.1636, 0.5], ["Cu", "2c", 0.5, 0, 0.5]], "relaxed_in": "r²SCAN", "starting_structure": "a calculated one from the Alexandria database"}, "ground_state": {"method": "r²SCAN", "program": "our DFT code", "energy_above_hull_meV_per_atom": 22, "magnetic_order": "none"}, "notes_on_the_results": {"notes": ["Within 1.5 eV of the Fermi level the density of states, per eV and atom and averaged over about 0.1 eV, is highest (1.74) at the upper end of that range. Within 1.5 eV of the Fermi level it is lowest (0.37) at −1.10 eV."]}, "run_times": {"this_property": ["Our DFT code, r²SCAN single point with density of states (12 atoms, 405 k-points, 2,890-point k-mesh for the density of states): 45 s on 16 vCPUs (AMD EPYC)."]}}